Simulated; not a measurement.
{"material": "amorphous SiO₂/largely crystalline HfO₂ with an oxide layer of 75% C and 25% Al", "family": "dipole layers between amorphous silica and largely crystalline hafnia", "design": {"dopant": "C", "codopant": "Al", "share": 25}, "added_cations_1e14_per_cm2": {"Al": 1.81, "C": 5.44}, "method": "Learned potentials made this structure. NEP89 quenched the two films, and PET-MAD relaxed them, and then, with every mass set to 25 u, melted the middle of the stack at 5000 K, held it at 3200 K for 4.5 ps, cooled it to 1400 K in 9 ps and then to 100 K, and relaxed it. r²SCAN at 500 eV (PAW, Γ point, dipole correction) then relaxed it for up to 12 steps, towards 0.12 eV/Å. Atoms tagged 0 stayed where the potentials put them, and those tagged 2 moved as one body. The undoped stacks' and crystalline oxides' values were calculated beforehand in the DFT code, with the same PAW files. A threshold shift is the vacuum step of a blank, which is the same stack with a layer of HfO₂, less this stack's. In trials with C alone, no chain of bonds joined the silica to the hafnia in 12 of 16 cells. The shift of such a cell is that of two separate faces with the oxide between them, and not of a bonded gate stack. About half of the carbon was free CO₂.", "check_against_measurements": "This method missed its check: for six elements, differences between mean shifts were 0.32 V off, where 0.25 was allowed and predicting no change gives 0.44. That supports a large change's direction, and not its size. The other quantities are unchecked. Measured with Al alone, in other stacks: +40 mV for each 10¹⁴/cm² (Suarez-Segovia et al., IEEE Electron Device Letters), and +0.12 V for 0.56 nm of its oxide (Zheng et al., IEEE Transactions on Electron Devices, 2022). No measured shift was compared for C.", "limits": "There is no silicon channel, gate metal or fixed charge, and the layer was put at the interface by hand. The potentials have no explicit long-range electrostatics. PET-MAD's energies favour large dipoles more than r²SCAN's do, so it probably exaggerates differences between layers. The slab's free faces can set its gap. The melt's height is fixed by an assumed volume for each oxide, which the added thickness mostly repeats.", "note": "This is one small glass. Its step scatters from glass to glass by 0.6 to 1.2 V, depending on the layer, so only the mean of many is a prediction. A state's shares are as the DFT code divides it among the atoms, and another division would give other shares.", "zero_of_the_shifts": "The blank only adds HfO₂ to HfO₂, which should shift nothing, yet its vacuum step lies 0.26 ± 0.05 V from that of the stack with no layer, for an unknown cause. So the zero of these shifts is unsure by about that much, and those from the blank were mostly more negative than the measured ones.", "threshold_shift_of_all_cells_V": {"mean": -0.354, "standard_error": 0.119, "cells": 121, "mean_from_the_stack_with_no_layer": -0.088}, "r2SCAN": {"vacuum_step_hafnia_less_silica_eV": 0.328, "slab_gap_eV": 2.762, "highest_filled_state_shares": {"O": 0.94, "Si": 0.01, "Hf": 0.01, "C": 0.0, "Al": 0.04}, "lowest_empty_state_shares": {"O": 0.46, "Si": 0.06, "Hf": 0.0, "C": 0.47, "Al": 0.0}, "threshold_shift_V": -1.899, "largest_force_left_eV_per_angstrom": 0.289, "dopants": {"Al": {"effective_coordination_number": 3.77, "oxygen_bond_angstrom": 1.748, "share_of_its_oxygens_on_Si": 0.29, "share_of_its_oxygens_on_Hf": 0.29}, "C": {"effective_coordination_number": 2.33, "oxygen_bond_angstrom": 1.203, "share_of_its_oxygens_on_Si": 0.21, "share_of_its_oxygens_on_Hf": 0.14}}, "Si_O_Si_bridges": 45, "oxygens_on_one_Si": 6, "O_O_bonds": 0}, "structure_from_the_learned_potentials": {"cell_angstrom": [10.5, 10.5, 30.0], "elements": "O Si Si O O Si Si O O Si O O O O O O Si Si O O O O O Si O O O O O Si O O Si Si Si O O O O O Si O Si O O Si O Si O O O O O O Si Si Si O Si O Si O O O O O Si Si Si O O O O O O O Hf O O Hf Hf O Hf O Hf O O Hf O O O Hf O O Hf O Hf O O Hf O O O O Hf O O O Hf Hf O O O Hf O Hf O Hf O O O Hf O Hf O Hf O O O Hf O O Hf O O Hf O Hf O O O Hf O O C O C O O O O O O O O Al C O C O O C O C Al O O", "tags": "01110110100100100000110011110000010110001101001101000110001101001101100012212112121121211212222111121122221221122221211121122112121112212211212211111111111111111111111", "positions_angstrom": [[3.617, 1.126, 7.458], [0.19, 2.035, 12.908], [8.061, 0.559, 12.041], [8.131, 0.688, 10.405], [2.63, 7.328, 5.632], [6.989, 5.659, 11.634], [3.047, 1.43, 11.574], [6.095, 4.151, 5.868], [7.294, 6.911, 12.585], [1.507, 3.139, 6.254], [9.418, 0.23, 6.085], [2.082, 8.464, 10.026], [2.141, 4.634, 6.015], [0.182, 6.115, 6.077], [6.145, 2.795, 10.193], [10.441, 2.784, 5.922], [6.279, 2.517, 6.059], [1.749, 6.162, 6.408], [7.219, 9.412, 6.937], [8.988, 1.961, 8.008], [3.17, 10.339, 11.733], [9.563, 0.914, 12.589], [2.459, 2.173, 5.358], [8.832, 9.543, 7.038], [6.328, 4.285, 12.296], [4.418, 8.223, 11.211], [9.745, 8.017, 12.777], [1.919, 8.108, 12.48], [9.32, 8.074, 6.642], [2.61, 7.685, 8.727], [4.846, 8.746, 6.398], [6.202, 2.205, 7.658], [6.778, 5.261, 6.859], [8.176, 8.149, 13.193], [9.443, 6.507, 7.013], [4.673, 2.606, 17.08], [6.953, 1.687, 12.456], [1.699, 2.822, 7.849], [9.465, 6.393, 8.645], [7.808, 2.2, 5.607], [0.614, 7.137, 12.713], [5.912, 6.166, 10.557], [3.26, 8.761, 6.175], [0.299, 6.279, 11.225], [5.09, 1.649, 5.342], [9.194, 1.832, 6.383], [2.797, 1.737, 9.992], [2.895, 8.781, 11.407], [9.324, 9.931, 8.537], [8.346, 5.313, 10.81], [3.969, 6.852, 9.041], [2.619, 8.9, 7.653], [6.53, 4.688, 8.359], [10.384, 1.84, 10.052], [5.918, 2.769, 11.796], [3.077, 2.262, 8.485], [6.088, 8.315, 7.304], [6.265, 6.781, 6.814], [9.747, 5.693, 10.13], [1.729, 1.799, 12.469], [3.602, 1.123, 5.827], [4.37, 2.276, 12.063], [8.343, 5.433, 6.514], [1.749, 6.509, 8.015], [7.671, 9.575, 12.51], [7.963, 8.134, 14.753], [5.746, 3.326, 8.736], [9.166, 0.913, 9.215], [5.133, 7.431, 9.994], [5.972, 8.356, 8.937], [3.092, 10.142, 5.325], [4.138, 3.494, 8.585], [7.568, 3.467, 15.243], [0.201, 7.922, 22.652], [0.25, 9.674, 24.607], [1.964, 6.4, 17.215], [1.616, 9.672, 23.132], [8.736, 7.68, 19.56], [6.812, 9.698, 21.003], [6.864, 2.665, 23.15], [2.432, 5.996, 19.127], [5.453, 0.92, 22.662], [5.571, 0.848, 20.518], [1.44, 2.704, 20.902], [9.456, 4.416, 24.242], [3.87, 1.318, 19.498], [8.308, 9.669, 24.672], [0.05, 4.366, 20.52], [1.256, 5.988, 20.819], [7.976, 4.415, 22.864], [3.68, 4.231, 19.191], [6.864, 6.166, 23.15], [3.051, 9.67, 24.666], [8.31, 6.169, 24.672], [1.615, 2.671, 23.129], [1.456, 9.862, 21.017], [4.952, 7.846, 20.585], [3.146, 8.013, 19.281], [6.348, 2.703, 20.992], [6.868, 9.667, 23.146], [4.389, 6.472, 13.713], [8.747, 4.758, 13.724], [5.494, 2.665, 24.623], [5.449, 4.415, 22.664], [1.614, 6.172, 23.132], [2.73, 7.922, 22.848], [6.492, 6.143, 20.934], [7.979, 7.917, 22.859], [9.454, 7.918, 24.242], [5.243, 4.516, 20.518], [6.88, 0.974, 18.991], [5.45, 7.911, 22.663], [8.309, 2.665, 24.675], [9.456, 0.919, 24.241], [5.495, 6.164, 24.623], [0.025, 2.052, 16.382], [0.199, 4.42, 22.65], [2.408, 2.697, 18.788], [0.978, 6.418, 14.097], [6.466, 4.309, 18.945], [0.252, 2.671, 24.608], [7.919, 2.843, 19.145], [9.105, 2.612, 17.579], [4.197, 4.419, 24.244], [5.494, 9.668, 24.613], [2.748, 9.953, 19.553], [4.255, 9.746, 20.854], [2.733, 0.92, 22.846], [1.803, 2.524, 16.902], [4.198, 7.918, 24.244], [3.974, 6.114, 20.677], [7.218, 6.549, 17.139], [0.152, 0.954, 20.568], [2.729, 4.424, 22.848], [0.25, 6.169, 24.608], [7.831, 9.348, 19.251], [0.204, 0.925, 22.65], [4.199, 0.918, 24.243], [9.724, 6.137, 16.191], [1.127, 4.292, 18.853], [7.981, 0.918, 22.855], [7.518, 6.239, 19.011], [3.052, 2.67, 24.659], [3.052, 6.172, 24.663], [8.159, 4.125, 14.497], [10.292, 0.084, 16.396], [3.453, 9.362, 16.25], [10.312, 3.284, 11.753], [10.258, 4.062, 9.687], [4.759, 1.344, 15.139], [6.131, 8.034, 19.034], [9.054, 8.855, 17.043], [0.016, 2.498, 14.412], [9.313, 2.544, 20.578], [4.306, 4.442, 14.83], [8.431, 7.243, 16.168], [4.346, 5.462, 14.279], [8.889, 4.797, 19.521], [4.714, 1.992, 16.098], [3.294, 10.001, 17.217], [1.351, 0.885, 18.918], [10.14, 9.31, 16.505], [3.623, 8.767, 15.287], [10.309, 3.067, 10.489], [0.814, 6.672, 15.9], [0.556, 8.564, 16.049], [9.361, 10.445, 19.612]]}, "structure_after_r2SCAN": {"cell_angstrom": [10.5, 10.5, 30.0], "elements": "O Si Si O O Si Si O O Si O O O O O O Si Si O O O O O Si O O O O O Si O O Si Si Si O O O O O Si O Si O O Si O Si O O O O O O Si Si Si O Si O Si O O O O O Si Si Si O O O O O O O Hf O O Hf Hf O Hf O Hf O O Hf O O O Hf O O Hf O Hf O O Hf O O O O Hf O O O Hf Hf O O O Hf O Hf O Hf O O O Hf O Hf O Hf O O O Hf O O Hf O O Hf O Hf O O O Hf O O C O C O O O O O O O O Al C O C O O C O C Al O O", "tags": "01110110100100100000110011110000010110001101001101000110001101001101100012212112121121211212222111121122221221122221211121122112121112212211212211111111111111111111111", "positions_angstrom": [[3.617, 1.126, 7.458], [0.147, 1.999, 12.899], [8.031, 0.566, 11.961], [8.083, 0.788, 10.337], [2.63, 7.328, 5.632], [6.982, 5.629, 11.607], [3.023, 1.43, 11.571], [6.095, 4.151, 5.868], [7.274, 6.887, 12.543], [1.507, 3.139, 6.254], [9.418, 0.23, 6.085], [2.098, 8.484, 10.01], [2.141, 4.634, 6.015], [0.182, 6.115, 6.077], [6.136, 2.785, 10.181], [10.441, 2.784, 5.922], [6.279, 2.517, 6.059], [1.749, 6.162, 6.408], [7.219, 9.412, 6.937], [8.988, 1.961, 8.008], [3.178, 10.34, 11.727], [9.537, 0.874, 12.508], [2.459, 2.173, 5.358], [8.832, 9.543, 7.038], [6.296, 4.273, 12.258], [4.416, 8.214, 11.205], [9.717, 7.97, 12.519], [1.884, 8.11, 12.432], [9.32, 8.074, 6.642], [2.61, 7.685, 8.727], [4.846, 8.746, 6.398], [6.202, 2.205, 7.658], [6.778, 5.261, 6.859], [8.177, 8.171, 13.007], [9.443, 6.507, 7.013], [4.73, 2.858, 16.633], [6.923, 1.669, 12.436], [1.699, 2.822, 7.849], [9.465, 6.393, 8.645], [7.808, 2.2, 5.607], [0.591, 7.096, 12.541], [5.925, 6.155, 10.514], [3.26, 8.761, 6.175], [0.365, 6.224, 11.081], [5.09, 1.649, 5.342], [9.194, 1.832, 6.383], [2.792, 1.725, 9.979], [2.898, 8.789, 11.405], [9.324, 9.931, 8.537], [8.35, 5.276, 10.795], [3.969, 6.852, 9.041], [2.619, 8.9, 7.653], [6.53, 4.688, 8.359], [10.421, 1.798, 10.016], [5.893, 2.753, 11.781], [3.077, 2.262, 8.485], [6.088, 8.315, 7.304], [6.265, 6.781, 6.814], [9.741, 5.634, 10.086], [1.688, 1.779, 12.437], [3.602, 1.123, 5.827], [4.344, 2.284, 12.036], [8.343, 5.433, 6.514], [1.749, 6.509, 8.015], [7.642, 9.543, 12.26], [8.02, 8.315, 14.551], [5.746, 3.326, 8.736], [9.18, 0.916, 9.205], [5.135, 7.428, 9.994], [5.972, 8.356, 8.937], [3.092, 10.142, 5.325], [4.138, 3.494, 8.585], [7.195, 3.79, 15.24], [-0.203, 8.203, 22.263], [-0.154, 9.954, 24.218], [1.891, 6.52, 16.867], [1.211, 9.953, 22.743], [8.348, 7.975, 19.28], [6.387, 9.959, 20.608], [6.46, 2.946, 22.761], [2.138, 6.243, 18.818], [5.049, 1.201, 22.273], [5.172, 1.13, 20.124], [1.06, 2.951, 20.51], [9.052, 4.697, 23.853], [3.488, 1.545, 19.048], [7.904, 9.95, 24.283], [-0.306, 4.65, 20.144], [0.894, 6.264, 20.471], [7.572, 4.696, 22.475], [3.39, 4.471, 18.871], [6.46, 6.447, 22.761], [2.647, 9.951, 24.277], [7.906, 6.45, 24.283], [1.211, 2.952, 22.74], [1.061, 10.185, 20.588], [4.589, 8.149, 20.198], [2.753, 8.29, 18.924], [5.973, 2.971, 20.597], [6.463, 9.948, 22.757], [4.064, 6.194, 13.308], [8.674, 4.65, 13.666], [5.09, 2.946, 24.234], [5.045, 4.696, 22.275], [1.21, 6.453, 22.743], [2.326, 8.203, 22.459], [6.144, 6.437, 20.562], [7.575, 8.198, 22.47], [9.05, 8.199, 23.853], [4.94, 4.799, 20.154], [6.487, 1.245, 18.61], [5.046, 8.192, 22.274], [7.905, 2.946, 24.286], [9.052, 1.2, 23.852], [5.091, 6.444, 24.234], [-0.024, 2.011, 16.385], [-0.205, 4.701, 22.262], [2.097, 3.001, 18.502], [0.908, 6.26, 13.851], [6.15, 4.589, 18.57], [-0.153, 2.952, 24.219], [7.587, 3.091, 18.748], [8.9, 2.706, 17.301], [3.793, 4.7, 23.855], [5.09, 9.948, 24.224], [2.342, 10.214, 19.136], [3.847, 10.031, 20.433], [2.329, 1.2, 22.457], [1.711, 2.838, 16.594], [3.794, 8.199, 23.855], [3.65, 6.4, 20.302], [7.046, 6.831, 16.791], [-0.268, 1.245, 20.177], [2.324, 4.705, 22.459], [-0.154, 6.45, 24.22], [7.429, 9.608, 18.905], [-0.2, 1.206, 22.261], [3.795, 1.199, 23.854], [9.606, 6.152, 15.933], [0.803, 4.587, 18.506], [7.577, 1.199, 22.466], [7.195, 6.498, 18.67], [2.648, 2.951, 24.27], [2.648, 6.453, 24.274], [7.951, 4.235, 14.48], [10.349, 0.059, 15.97], [3.181, 9.351, 15.956], [10.283, 3.244, 11.712], [10.241, 4.014, 9.645], [4.477, 1.301, 14.925], [5.754, 8.298, 18.621], [9.16, 8.87, 16.774], [-0.083, 2.454, 14.38], [8.92, 2.84, 20.219], [3.435, 4.209, 14.343], [8.414, 7.356, 15.945], [3.74, 5.211, 13.84], [8.567, 5.066, 19.1], [4.594, 2.087, 15.777], [2.824, 10.094, 16.795], [0.865, 1.213, 18.407], [10.173, 9.296, 16.107], [3.562, 8.682, 15.106], [10.306, 3.023, 10.458], [0.705, 6.636, 15.606], [0.514, 8.522, 15.551], [8.949, 10.745, 19.204]]}, "run_times": ["melt and quench of 2 cells with the learned potential PET-MAD, 64 runs (167 atoms): 2,160 to 5,905 s each on 4 vCPUs (AMD EPYC, Intel Xeon).", "r²SCAN relaxation, 125 runs (167 atoms): 148 to 845 s each on 16 vCPUs (AMD EPYC, Intel Xeon).", "HSE06 single point, 4 runs (167 atoms): 375 to 515 s each on 16 vCPUs (AMD EPYC)."]}